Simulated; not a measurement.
{"formula": "Zr3Pd3ZnIn2", "space_group": "Amm2", "property": "relaxed structure and formation energy", "method": {"name": "r²SCAN", "program": "dft", "known_error": "On alloys and other crystals with few anions or none in our tests, it missed measured formation enthalpies by 0.05 eV per atom and volumes by 1.5% on average. Its competing phases and elements may have used any of our builds. Put on one zero, their energies agreed within 0.13 meV per atom in nine of ten, but about one magnetic run in fifty ended in another state."}, "notes": ["A learned potential took the relaxation's first steps, and DFT finished it. No distortion of lower symmetry was looked for, except any that an order of spins or orbitals brings, so the crystal may be unstable against one.", "The hull is built from a list of measured and predicted phases of these elements, in the same method. Most of those were relaxed by a learned potential and then loosely by DFT, which in a few left the potential's cell as it was.", "In our tests the cohesive energies of 22 transition metals missed by 0.4 eV per atom on average, and a compound carries its elements' errors in proportion.", "The states at the Fermi level are averaged over about 0.1 eV.", "A label such as Zr1 counts that element's sites, in the structure's order.", "Our list of phases has no other structure of this formula, so none was compared."], "structure": {"cell": {"a": 3.478, "b": 12.988, "c": 7.456}, "sites": [["Zr", "2a", 0, 0, 0], ["Zr", "4d", 0, 0.1909, 0.3789], ["Pd", "2a", 0, 0, 0.5646], ["Pd", "4e", 0.5, 0.1663, 0.0909], ["Zn", "2b", 0.5, 0, 0.308], ["In", "4e", 0.5, 0.1322, 0.7231]], "relaxed_in": "r²SCAN", "before_relaxation": {"source": "a calculated one from the Open Quantum Materials Database", "space_group": "Amm2", "cell": {"a": 3.505, "b": 13.085, "c": 7.516}, "sites": [["Zr", "2a", 0, 0, 0], ["Zr", "4d", 0, 0.191, 0.3797], ["Pd", "2a", 0, 0, 0.5662], ["Pd", "4e", 0.5, 0.1665, 0.0909], ["Zn", "2b", 0.5, 0, 0.3079], ["In", "4e", 0.5, 0.1326, 0.7231]]}}, "values": {"formation_energy_eV_per_atom": -0.655, "energy_above_hull_meV_per_atom": 4, "cohesive_energy_eV_per_atom": 4.61, "band_gap_eV": 0.0, "states_at_fermi_level_per_eV_per_atom": 0.36, "unenhanced_sommerfeld_coefficient_mJ_per_K2_per_mol_of_atoms": 0.85, "density_g_per_cm3": 8.76, "volume_Å3_per_atom": 18.71, "magnetic_order": "none", "dimensions_of_bonding": 3, "is_polar": true, "nearest_neighbours_Å": {"Pd–Zn": 2.58, "Pd–In": 2.71, "Zr–Pd": 2.78}, "neighbours": {"Zr1": "5 Pd (4 at 2.85 and 1 at 3.25 Å), 2 Zn at 2.88 Å, 4 In at 3.20 Å and 2 Zr at 3.48 Å", "Zr2": "5 Pd (2 at 2.78, 1 at 2.84 and 2 at 2.99 Å), 2 Zn at 3.07 Å, 4 In (2 at 3.11 and 2 at 3.19 Å) and 2 Zr at 3.48 Å", "Pd1": "2 Zn at 2.58 Å, 4 In at 2.71 Å and 3 Zr (2 at 2.84 and 1 at 3.25 Å)", "Pd2": "1 Zn at 2.70 Å, 2 In at 2.78 and 2.80 Å and 6 Zr (2 at 2.78, 2 at 2.85 and 2 at 2.99 Å)", "Zn": "4 Pd (2 at 2.58 and 2 at 2.70 Å) and 6 Zr (2 at 2.88 and 4 at 3.07 Å)", "In": "4 Pd (2 at 2.71, 1 at 2.78 and 1 at 2.80 Å), 6 Zr (2 at 3.11, 2 at 3.19 and 2 at 3.20 Å) and 3 In (1 at 3.44 and 2 at 3.48 Å)"}, "shortest_distances_of_other_pairs_Å": {"Pd–Pd": 3.48, "Zn–Zn": 3.48, "Zn–In": 3.54}, "lowest_mixture_of_other_formulas": [{"formula": "ZrPdIn", "space_group": "P-62c", "share_of_atoms": 0.556, "formation_energy_eV_per_atom": -0.683, "structure_is_from": "our own calculations"}, {"formula": "Zr2Pd2In", "space_group": "P4_2/mnm", "share_of_atoms": 0.185, "formation_energy_eV_per_atom": -0.726, "structure_is_from": "the Materials Project"}, {"formula": "ZrPd2Zn", "space_group": "Pmmn", "share_of_atoms": 0.148, "formation_energy_eV_per_atom": -0.7, "structure_is_from": "OQMD"}, {"formula": "ZrZn2", "space_group": "Fd-3m", "share_of_atoms": 0.111, "formation_energy_eV_per_atom": -0.374, "structure_is_from": "the Materials Project"}], "energy_above_that_mixture_meV_per_atom": 4}, "notes_on_the_results": {"notes": ["The formation energy is relative to ω-Zr (lower in r²SCAN than its usual form), fcc Pd (ferromagnetic in r²SCAN, unlike the real metal; the moments lower that metal by about 10 meV per Pd atom), hcp Zn and tetragonal In.", "No lower state came from starting with parallel or opposed spins."]}, "run_times": {"relaxation_and_ground_state": ["The learned potential PET-MAD, first guess at the structure, which DFT may not use (9 atoms): 15 s on 4 vCPUs (Intel Xeon).", "r²SCAN single point, 9 runs (9 atoms): from 15 s (192 k-points, light settings) to 37 s (540 k-points) on 4 vCPUs (AMD EPYC), summing to 3.9 min.", "r²SCAN single point, 4 runs (18 atoms, spin-polarised, light settings): from 16 s to 21 s (both of those: 96 k-points) on 16 vCPUs (AMD EPYC), summing to 73 s.", "r²SCAN relaxation (9 atoms, 210 k-points, 6 steps): 18 s on 16 vCPUs (AMD EPYC).", "r²SCAN single point with band energies (9 atoms, 256 k-points, bands at 215 k-points): 18 s on 16 vCPUs (AMD EPYC).", "Together these used 46 vCPU-minutes."]}}